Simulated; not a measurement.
{"formula": "SrS3", "space_group": "P-42_1m", "property": "Raman spectrum", "method": {"name": "harmonic modes at Γ, from force constants, Born charges and Raman tensors by perturbation theory in r²SCAN, with Placzek's formula for a powder's areas at 532 nm and 300 K, off resonance", "program": "The DFT code, with our own scripts for the modes, their symmetries and their areas", "known_error": "In our tests on 40 insulators, half of 110 measured Raman lines were met within 1.4%, and nine in ten within 7%; the line of largest area was the one that is measured strongest in 8 of 10 crystals (whose spectra we took from memory), and no efficiency was set against a measured one."}, "notes": ["Strongest means of largest area. Widths aren't calculated, and a narrow line may stand taller.", "Only a few kinds of bond are examined in naming a mode's motion, so it may also stretch others.", "Stability away from Γ wasn't calculated.", "The remaining notes are on the crystal's structure and ground state.", "The gap in r²SCAN is typically 20 to 30% too narrow, by our tests."], "caution": "Some of these results are doubtful; see the notes after them.", "structure": {"cell": {"a": 6.752, "c": 3.961}, "sites": [["Sr", "2a", 0, 0, 0], ["S", "2c", 0, 0.5, 0.1936], ["S", "4e", 0.1846, 0.6846, 0.4734]], "relaxed_in": "r²SCAN", "starting_structure": "a calculated one from the Materials Cloud three-dimensional crystals database, as copied in the data set Massive Atomic Diversity"}, "values": {"lines_allowed_by_symmetry": 14, "strongest_line_cm-1": 449, "strongest_line_percent_of_area": 34, "strongest_line_efficiency_1e-9_per_cm_per_sr": 1800, "total_efficiency_1e-9_per_cm_per_sr": 5300, "lines": [{"frequency_cm-1": 79, "symmetry": "B1", "area_percent_of_strongest": "<1", "kinetic_energy_and_motion": "Sr 96%"}, {"frequency_cm-1": 91, "symmetry": "E", "area_percent_of_strongest": 2, "kinetic_energy_and_motion": "Sr 75%, S 25%"}, {"frequency_cm-1": 91, "symmetry": "A1", "area_percent_of_strongest": 34, "kinetic_energy_and_motion": "S 100%; shifts S₃ groups"}, {"frequency_cm-1": 98, "symmetry": "E", "area_percent_of_strongest": 1, "kinetic_energy_and_motion": "Sr 63%, S 37%"}, {"frequency_cm-1": 117, "symmetry": "B2", "area_percent_of_strongest": "<1", "kinetic_energy_and_motion": "Sr 52%, S 48%"}, {"frequency_cm-1": 149, "symmetry": "E", "area_percent_of_strongest": 5, "kinetic_energy_and_motion": "S 93%; turns S₃ groups"}, {"frequency_cm-1": 176, "symmetry": "E", "area_percent_of_strongest": "<1", "kinetic_energy_and_motion": "S 97%"}, {"frequency_cm-1": 177, "symmetry": "B1", "area_percent_of_strongest": 15, "kinetic_energy_and_motion": "S 96%; turns S₃ groups"}, {"frequency_cm-1": 210, "symmetry": "E", "area_percent_of_strongest": "<1", "kinetic_energy_and_motion": "S 97%; turns S₃ groups"}, {"frequency_cm-1": 236, "symmetry": "A1", "area_percent_of_strongest": 58, "kinetic_energy_and_motion": "S 100%; bends S₃ groups"}, {"frequency_cm-1": 247, "symmetry": "B2", "area_percent_of_strongest": 17, "kinetic_energy_and_motion": "S 99%; bends S₃ groups"}, {"frequency_cm-1": 446, "symmetry": "B2", "area_percent_of_strongest": 50, "kinetic_energy_and_motion": "S 100%; stretches S–S symmetrically"}, {"frequency_cm-1": 449, "symmetry": "A1", "area_percent_of_strongest": 100, "kinetic_energy_and_motion": "S 100%; stretches S–S symmetrically"}, {"frequency_cm-1": 465, "symmetry": "E", "area_percent_of_strongest": 8, "kinetic_energy_and_motion": "S 100%; stretches S–S antisymmetrically"}], "optical_modes_by_where_symmetry_allows_them": {"Raman": "3A1 + 2B1", "Raman and infrared": "3B2 + 6E", "neither Raman nor infrared": "A2"}, "mean_electronic_permittivity": 5.69}, "ground_state": {"method": "r²SCAN", "program": "dft", "energy_above_hull_meV_per_atom": 40, "magnetic_order": "none"}, "notes_on_the_results": {"notes": ["In the vibration at 449 cm⁻¹, with the largest move of an atom taken as 0.1 Å, the first-order changes of length include +0.13 Å for S–S (2.08 Å long) and −0.05 to +0.02 Å for Sr–S (3.10 to 3.46 Å long, and changing most at 3.23).", "With a least direct gap of only 1.87 eV in r²SCAN, the Raman strengths are rough, and in our test a gap of 1.2 eV gave ZnO the wrong strongest line. They grow fast as a gap narrows, so any error in the gap shows in them, and a laser of 2.33 eV that is near the real gap, or above it, gives other strengths, by resonance.", "Polar modes are given at their transverse frequencies, with only the Raman area that is scattered within about 15 cm⁻¹ of those. Their longitudinal and oblique waves scatter at other frequencies, up to 471 cm⁻¹, and are left out of the lines, the total and the shares.", "The remaining notes are on the crystal's structure and ground state.", "Another structure of this formula, one from the Materials Project in space group Aea2, lies 7 meV per atom below the crystal."]}, "run_times": {"this_property": ["r²SCAN DFPT Γ-point phonons, permittivity and Born charges with their ground state (8 atoms, 80 k-points, further k-points of its own for the field's response): 18 s on 16 vCPUs (AMD EPYC).", "r²SCAN DFPT Raman tensors and χ⁽²⁾ with their ground state (8 atoms, 96 k-points, 200-point k-mesh for the density and further k-points of its own for the field's response): 60 s on 16 vCPUs (AMD EPYC).", "Together these used 21 vCPU-minutes."]}}